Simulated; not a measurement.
{"formula": "Na2MnVSe4", "space_group": "P2/m", "property": "relaxed structure and formation energy", "method": {"name": "r²SCAN", "program": "dft", "known_error": "On magnetic metals in our tests, it missed measured formation enthalpies by 0.08 eV per atom and volumes by 2% on average. Its competing phases and elements may have used any of our builds. Put on one zero, their energies agreed within 0.13 meV per atom in nine of ten, but about one magnetic run in fifty ended in another state."}, "notes": ["A learned potential took the relaxation's first steps, and DFT finished it. No distortion of lower symmetry was looked for, except any that an order of spins or orbitals brings, so the crystal may be unstable against one.", "The hull is built from a list of measured and predicted phases of these elements, in the same method. Most of those were relaxed by a learned potential and then loosely by DFT, which in a few left the potential's cell as it was.", "In our tests the cohesive energies of 22 transition metals missed by 0.4 eV per atom on average, and a compound carries its elements' errors in proportion.", "The states at the Fermi level are averaged over about 0.1 eV.", "A label such as Na1 counts that element's sites, in the structure's order.", "Our list of phases has no other structure of this formula, so none was compared.", "Without a U, r²SCAN can turn an insulating sulfide or selenide with moments into a metal, as r²SCAN did GaV₄S₈ in our tests, though most such metals had no gap in HSE06 either.", "r²SCAN can give a metal moments that are too large, or that the real one lacks, and can choose the wrong order."], "structure": {"cell": {"a": 6.582, "b": 3.802, "c": 7.128, "beta": 108.28}, "sites": [["Na", "1a", 0, 0, 0], ["Na", "1e", 0.5, 0.5, 0], ["Mn", "1f", 0, 0.5, 0.5], ["V", "1g", 0.5, 0, 0.5], ["Se", "2m", 0.2361, 0, 0.7034], ["Se", "2n", 0.2703, 0.5, 0.2924]], "relaxed_in": "r²SCAN", "before_relaxation": {"source": "a calculated one from the Alexandria database", "space_group": "P2/m", "cell": {"a": 6.622, "b": 3.788, "c": 7.203, "beta": 108}, "sites": [["Na", "1a", 0, 0, 0], ["Na", "1e", 0.5, 0.5, 0], ["Mn", "1f", 0, 0.5, 0.5], ["V", "1g", 0.5, 0, 0.5], ["Se", "2m", 0.2344, 0, 0.7012], ["Se", "2n", 0.271, 0.5, 0.2954]]}}, "values": {"formation_energy_eV_per_atom": -1.087, "energy_above_hull_meV_per_atom": 0, "cohesive_energy_eV_per_atom": 3.61, "band_gap_eV": 0.0, "states_at_fermi_level_per_eV_per_atom": 0.34, "unenhanced_sommerfeld_coefficient_mJ_per_K2_per_mol_of_atoms": 0.81, "density_g_per_cm3": 4.59, "volume_Å3_per_atom": 21.17, "magnetic_order": "ferromagnetic", "kind_of_order_is_decided_in_this_method": true, "net_moment_μB_per_formula_unit": 6.0, "dimensions_of_bonding": 3, "is_polar": false, "nearest_neighbours_Å": {"Mn–Se": 2.59, "V–Se": 2.59, "Na–Se": 2.93}, "neighbours": {"Na1": "6 Se (4 at 2.97 and 2 at 2.99 Å) [NaSe₆ octahedron, angles 80 to 100°]", "Na2": "6 Se (2 at 2.93 and 4 at 2.97 Å) [NaSe₆ octahedron, angles 79 to 101°]", "Mn": "6 Se (4 at 2.59 and 2 at 2.65 Å) [MnSe₆ octahedron, angles 86 to 94°]", "V": "6 Se at 2.59 Å [VSe₆ octahedron, angles 85 to 95°]", "Se1": "1 V at 2.59 Å, 2 Mn at 2.59 Å and 3 Na (2 at 2.97 and 1 at 2.99 Å)", "Se2": "2 V at 2.59 Å, 1 Mn at 2.65 Å and 3 Na (1 at 2.93 and 2 at 2.97 Å)"}, "shortest_distances_of_other_pairs_Å": {"Na–Na": 3.8, "Mn–V": 3.8, "Mn–Mn": 3.8, "V–V": 3.8}, "lowest_mixture_of_other_formulas": [{"formula": "Na4Mn3VSe8", "space_group": "R-3m", "share_of_atoms": 0.5, "formation_energy_eV_per_atom": -1.05, "structure_is_from": "Alexandria"}, {"formula": "Na4MnV3Se8", "space_group": "R-3m", "share_of_atoms": 0.5, "formation_energy_eV_per_atom": -1.12, "structure_is_from": "Alexandria"}], "energy_above_that_mixture_meV_per_atom": -2}, "notes_on_the_results": {"notes": ["Through its 6 Se, Na1 shares edges with 6 Na, 4 Mn and 2 V, and corners with 6 V. Through its 6 Se, Na2 shares edges with 6 Na, 2 Mn and 4 V, and corners with 6 Mn. Through its 6 Se, Mn shares edges with 6 Na, 2 Mn and 4 V, and corners with 6 Na. Through its 6 Se, V shares edges with 6 Na, 4 Mn and 2 V, and corners with 6 Na.", "The formation energy is relative to bcc Na, antiferromagnetic δ-Mn (lower in r²SCAN than its usual form), bcc V and trigonal Se.", "The relaxed crystal is itself among the listed phases, one from Alexandria."]}, "run_times": {"relaxation_and_ground_state": ["The learned potential PET-OMat, first guess at the structure, which DFT may not use (8 atoms): 8 s on 4 vCPUs (AMD EPYC).", "r²SCAN single point, 8 runs (8 atoms, spin-polarised): from 24 s to 46 s (both of those: 200 k-points, light settings) on 4 vCPUs (Intel Xeon), summing to 4.5 min.", "r²SCAN single point, 19 runs (spin-polarised): from 9 s (16 atoms, 100 k-points, light settings) to 97 s (16 atoms, 280 k-points) on 16 vCPUs, summing to 11 min.", "r²SCAN relaxation, 2 runs (spin-polarised): 22 s (8 atoms, 240 k-points, 6 steps) and 2.1 min (16 atoms, 135 k-points, 9 steps) on 16 vCPUs (Intel Xeon).", "r²SCAN single point with band energies, 2 runs (8 atoms, 560 k-points, spin-polarised): 31 s (bands at 20 k-points) and 44 s (bands at 381 k-points) on 16 vCPUs (Intel Xeon).", "Together these used 4.2 vCPU-hours."]}}